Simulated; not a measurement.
{"formula": "BaO", "space_group": "P6_3/mmc", "property": "Pockels effect", "method": {"name": "the symmetry of the structure as r²SCAN+rVV10 relaxed it, within 0.03 Å", "program": "dft", "known_error": "It is exact for that structure, but the relaxation can lose a weak distortion, and can't find one that the starting structure's symmetry forbids."}, "notes": ["The remaining notes are on the crystal's structure and ground state.", "The gap in r²SCAN+rVV10 is typically 20 to 30% too narrow, by our tests."], "structure": {"cell": {"a": 4.519, "c": 5.552}, "sites": [["Ba", "2c", "1/3", "2/3", 0.25], ["O", "2d", "1/3", "2/3", 0.75]], "relaxed_in": "r²SCAN+rVV10", "starting_structure": "a calculated one from the Materials Project"}, "values": {"largest_r_pm_per_V": 0.0, "largest_n3r_pm_per_V": 0.0, "largest_n3r_over_the_permittivity_along_the_field_pm_per_V": 0.0}, "ground_state": {"method": "r²SCAN+rVV10", "program": "dft", "energy_above_hull_meV_per_atom": 69, "magnetic_order": "none"}, "notes_on_the_results": {"notes": ["It is zero, since the crystal has an inversion centre.", "The remaining notes are on the crystal's structure and ground state.", "The crystal's relaxation began in space group P6_3mc with 4 atoms in the primitive cell, and ended within 0.03 Å of the higher symmetry of space group P6_3/mmc.", "The crystal lies 69 meV per atom above another structure of this formula, a measured one (COD 9008599) in space group Fm-3m."]}}